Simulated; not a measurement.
{"formula": "C6H10ClN3", "space_group": "C2/c", "property": "band gap", "method": {"name": "HSE06, without phonons or spin–orbit coupling, but for the values that name the coupling", "program": "dft", "known_error": "In our tests on crystals of molecules or rare-gas atoms, HSE06's gap was 2 to 4.6 eV narrower than our G₀W₀'s and 3.8 narrower than one measured band gap, though 0.3 above one edge of absorption."}, "values": {"band_gap_eV": 4.08, "gap_type": "direct", "valence_top_at": "Γ", "conduction_bottom_at": "Γ", "least_direct_gap_eV": 4.08, "band_gap_with_spin_orbit_eV": 4.08}, "structure": {"cell": {"a": 16.096, "b": 8.464, "c": 11.738, "beta": 107.55}, "sites": [["C", "8f", 0.0882, 0.0554, 0.3756], ["C", "8f", 0.1449, 0.1205, 0.0546], ["C", "8f", 0.1612, 0.0126, 0.9729], ["C", "8f", 0.1915, 0.4645, 0.9408], ["C", "8f", 0.2089, 0.2991, 0.2325], ["C", "8f", 0.2148, 0.1843, 0.1401], ["H", "8f", 0.026, -0.0081, 0.8782], ["H", "8f", 0.0589, 0.4336, 0.8895], ["H", "8f", 0.0886, 0.184, 0.383], ["H", "8f", 0.079, 0.1563, 0.0475], ["H", "8f", 0.097, 0.0247, 0.2894], ["H", "8f", 0.1015, 0.4283, 0.5023], ["H", "8f", 0.1421, 0.3406, 0.2145], ["H", "8f", 0.1509, 0.323, 0.788], ["H", "8f", 0.2308, 0.2436, 0.3209], ["H", "8f", 0.2517, 0.3994, 0.2333], ["N", "8f", 0.1103, 0.4977, 0.4353], ["N", "8f", 0.2042, 0.36, 0.8595], ["N", "8f", 0.2415, 0.0292, 0.4755], ["Cl", "8f", 0.0618, 0.2811, 0.6312]], "relaxed_in": "r²SCAN+rVV10", "starting_structure": "a measured one from the Crystallography Open Database"}, "ground_state": {"method": "r²SCAN+rVV10", "program": "dft", "energy_above_hull_meV_per_atom": 127, "band_gap_eV": 3.23, "magnetic_order": "none"}, "notes_on_the_results": {"notes": ["Spin–orbit coupling doesn't change the gap in r²SCAN on this structure, and so is taken not to change HSE06's.", "The remaining notes are on the crystal's structure and ground state.", "Its volume ends 7% smaller than in the measured structure from which it began. The calculation leaves out thermal and zero-point expansion."]}, "run_times": {"this_property": ["HSE06 single point with band energies (80 atoms, 15 k-points, bands at 5 k-points): 51 s on 32 vCPUs (Intel Xeon).", "r²SCAN single point, 2 runs (80 atoms): 13 s (15 k-points) and 17 s (72 k-points) on 16 vCPUs (Intel Xeon).", "r²SCAN single point with band energies, 2 runs (80 atoms, 15 k-points): 9 s (bands at 11 k-points) and 50 s (bands at 51 k-points) on 16 vCPUs.", "r²SCAN+SOC single point with band energies (80 atoms, 15 k-points, with a search for the band edges over many further k-points): 21 s on 16 vCPUs (AMD EPYC).", "Together these used 57 vCPU-minutes.", "Of these, the runs added for a study of the band edges with spin–orbit coupling (methods run: r²SCAN, r²SCAN+SOC) used 29 vCPU-minutes.", "A calculation may also rest on runs that weren't added for it."]}}